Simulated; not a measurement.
{"formula": "Sr2Pd4Sn3Sb", "space_group": "P-4m2", "property": "Mössbauer parameters", "of": {"nucleus": "119Sn"}, "method": {"name": "r²SCAN", "program": "dft", "known_error": "In our tests its isomer shifts missed 27 measured ones by 0.12 mm/s on average, and its splittings were typically a quarter off, and too large for tin(II)."}, "notes": ["The parameters are for atoms at rest. Velocities are for the γ ray of 23.87 keV. The splitting has the sign of eQVzz, for the excited level's tabulated quadrupole moment Q of −132 mb (Stone, IAEA, INDC(NDS)-0833, 2021). A site's number counts its element's sites in the structure's order.", "The isomer shift is against CaSnO₃ or SnO₂, from the density at the nucleus by a straight line that is fitted to the measured shifts of 27 sites. How well it ranks similar crystals hasn't been tested.", "Spin–orbit coupling is left out, which can move the gradients at and beside Sn and Sb. In our tests it moved some heavy elements' by next to nothing, and Bi's in Bi₂Se₃ by over half."], "structure": {"cell": {"a": 4.709, "c": 10.573}, "sites": [["Sr", "2g", 0, 0.5, 0.2464], ["Pd", "1a", 0, 0, 0], ["Pd", "1b", 0.5, 0.5, 0], ["Pd", "2g", 0, 0.5, 0.6291], ["Sn", "1c", 0.5, 0.5, 0.5], ["Sn", "2g", 0, 0.5, 0.8814], ["Sb", "1d", 0, 0, 0.5]], "relaxed_in": "r²SCAN", "starting_structure": "a calculated one from the Alexandria database"}, "values": {"sites": {"Sn1": {"isomer_shift_mm_per_s": 2.1, "quadrupole_splitting_mm_per_s": 1.54, "Vzz_1e21_V_per_m2": -18.6, "asymmetry": 0, "Vzz_axis": "along c"}, "Sn2": {"isomer_shift_mm_per_s": 1.82, "quadrupole_splitting_mm_per_s": 0.09, "Vzz_1e21_V_per_m2": -1.08, "asymmetry": 0.29, "Vzz_axis": "along c (towards a neighbouring Pd)"}}, "mean_isomer_shift_mm_per_s": 1.92}, "ground_state": {"method": "r²SCAN", "program": "dft", "energy_above_hull_meV_per_atom": 25, "magnetic_order": "none"}, "notes_on_the_results": {"notes": ["By Löwdin's projections, Sn1's valence shell holds 1.45 s and 2.67 p electrons, of which the p orbital along the axis of Vzz holds 1.07 electrons, and the two across it 0.80 each on average; Sn2's valence shell holds 1.37 s and 2.82 p electrons, of which the p orbital along the axis of Vzz holds 0.94 electrons, and the two across it 0.94 each on average. These counts move charge from anions to cations, so they compare only between sites with like neighbours, and to about 0.03 electron. In our tests such counts followed large changes of a gradient, but not always those of about 10%. In a few test crystals an s electron was worth about +3.6 mm/s of shift, and a p electron −0.4."]}, "run_times": {"this_property": ["r²SCAN single point with electric field gradients (10 atoms, 1,690 k-points): 28 s on 16 vCPUs (AMD EPYC).", "r²SCAN single point with electric field gradients (10 atoms, 768 k-points): 56 s on 4 vCPUs (AMD EPYC).", "r²SCAN single point (10 atoms, 384 k-points): 49 s on 4 vCPUs (AMD EPYC).", "Together these used 14 vCPU-minutes."]}}